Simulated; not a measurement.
{"subject": "Diffusion of one Al adatom on Fe(110)", "series": ["Adatoms on Fe(110), in which the adatom changes", "Al adatoms on metals' bcc (110) faces, in which the substrate's metal changes"], "substrate": "The cell has Fe₆₄ and one adatom, in 9.91 × 9.91 Å at 109°, and is 21.6 Å high. It was cut from the bcc crystal (a = 2.861 Å in RPBE), with close-packed rows along x, and its lowest 32 atoms are held. In RPBE the slab's moments of over 0.3 μB are all parallel. The clean slab was relaxed in each semilocal method, also from one random shake, which found nothing lower by over 0.02 eV. No other reconstruction was tried, whatever the real face does.", "method": {"RPBE": "Plane-wave PAW in the DFT code, with a cutoff of 420 eV (the middle of a smooth one), 3 × 3 k-points centred on Γ, Gaussian smearing of 0.15 eV extrapolated to zero, and a dipole correction. Spin is collinear, with a free moment. Each site and saddle is converged to 0.03 eV/Å on DFT's own forces, and each saddle's DFT curvature along its path is negative or nearly zero, unless a doubt says otherwise. Forces had an SCF tolerance of 1e-6 eV an atom, which is looser than the default. Each energy had the default, and the program's search for lower electronic states. In a magnetic slab that search keeps the order of the slab's moments.", "r²SCAN+rVV10": "Converged in the same way at its own lattice constant (-0.2%), with a cutoff of 510 eV. Its points began at RPBE's, and it had no search of its own for other sites or paths.", "search": "The learned potential PET-OMat-S v1.0.0, corrected to this case's 11 RPBE points, proposed the structures. From 6 unlike places it found 1 site and traced 2 paths between sites, and 2 exchanges with one surface atom, of which DFT followed the lowest if it came within about 0.6 eV of the hops. Every energy here is DFT's, but which sites a saddle joins, and the stability of each point in other directions, rest on that corrected potential. An exchange that DFT didn't follow can still end far below the adatom's lowest site.", "left_out": "The energies have no zero-point or thermal part, and no spin–orbit coupling. The cell is neutral, and the surface has no defects but those named."}, "known_errors": ["Against 87 measured barriers on flat faces, mostly of metals, r²SCAN+rVV10's median error is 26% (0.08 eV), more often too high than too low, which misses our mark of 20%. Between cases that share an adatom or a substrate and differ by over 0.1 eV, it has the right order in 169 of 186 pairs, with a mean error of 47% of the mean difference. The measurements have errors too, and those of different laboratories sometimes differ severalfold. On the 67 that all three have, the median errors are 25% in r²SCAN+rVV10, 26% in PBEsol and 19% in RPBE.", "Against 26 measured adsorption energies of metal atoms, nearly all on metals, r²SCAN+rVV10's median error is 26% (0.53 eV; always guessing the measured median gives 15%), and it binds too strongly in 21. That misses our mark of 10%.", "A harder search from other starts, begun on another potential, was made for 24 random cases of this sort. It changed none of 31 barriers by over 0.03 eV, and 2 more had a value in only one of the searches. Rearranged structures are only met by chance, and it met one over 0.1 eV below the usual search's lowest in 1 of those cases. In one its lowest site was 1.6 eV (20%) higher.", "In 15 random cases on flat metals, two more layers with a finer k-mesh and more vacuum changed barriers by a mean of 0.01 eV (2% of their mean size) and at most 0.03 eV, and adsorption energies by a mean of 0.04 eV (1% or less of their mean size) and at most 0.14 eV. In 1 case the larger cell gave no barrier. In one more the two cells' lowest sites were unlike structures, 2.8 eV apart.", "In 11 random cases on flat metals, a wider cell changed barriers by a mean of 0.01 eV (3% of their mean size) and at most 0.07 eV, and adsorption energies by a mean of 0.04 eV (1% of their mean size) and at most 0.11 eV. In one more the two cells' lowest sites were unlike structures, 1.1 eV apart."], "meanings": "An adsorption energy is from the clean slab and the free atom, and is negative where the atom binds. A barrier for hopping is the highest saddle on the lowest route that was found from the adatom's lowest site to a copy of it, less that site's energy. A structure counts as rearranged, and not as a site, if an atom of the slab has left its place, or if the adatom lies over 2 Å below where it would touch the slab from above (by covalent radii).", "doubts": ["Some of these results are doubtful; see the notes after them."], "energies_eV": {"barrier for hopping, in the easiest direction": {"RPBE": 0.22, "r²SCAN+rVV10": 0.196}, "adsorption energy": {"RPBE": -3.554, "r²SCAN+rVV10": -4.166}}, "rates_per_second": {"about": "At 25, 100, 250 and 400 °C, for crossing one copy of that saddle from the site that its barrier counts from, by transition-state theory with no tunnelling or recrossing. Every method takes RPBE's prefactors, which treat the adatom alone, on a held slab, as a quantum harmonic oscillator. The prefactors haven't been checked against measurements, and an error of 0.1 eV in a barrier changes a rate 49-fold at 25 °C and 5.6-fold at 400 °C.", "hopping, in the easiest direction": {"prefactor": "3.9e12, 3.9e12, 3.8e12, 3.8e12 (from vibrations of 3.2, 5.0 and 7.9 THz at the site, and 4.0 and 8.0 THz across the saddle)", "RPBE": "7.4e8, 4.1e9, 2.9e10, 8.7e10", "r²SCAN+rVV10": "1.9e9, 8.7e9, 5.0e10, 1.3e11"}}, "routes_in_RPBE": {"barrier for hopping, in the easiest direction": "Routes of this height span the whole plane. On the corrected potential one of them has 1 move, of 2.5 Å, and advances by (0.8, -2.3) Å."}, "sites_and_saddles_in_RPBE": {"lowest site": {"place": "a long bridge (the lattice's own site)", "nearest_neighbours_A": "2 Fe at 2.41, 1 Fe at 2.66, 1 Fe at 2.67", "height_over_the_clean_slab's_outermost_atom_A": 1.82, "most_displaced_atom_of_the_slab": "Fe, by 0.10 Å", "adatom's_Bader_charge_e": 0.68, "adatom's_Hirshfeld_moment_muB_along_the_top_layer's": -0.06, "change_in_the_work_function_eV": -0.2, "atoms_around_the_adatom_A": "Al 0.00 0.00 0.00; Fe -0.87 -1.22 -1.89; Fe 0.86 1.22 -1.89; Fe 1.61 -1.14 -1.79; Fe -1.61 1.14 -1.79; Fe 0.00 0.00 -3.87; Fe 3.31 1.17 -1.79; Fe 0.00 -3.51 -1.79; Fe 0.00 3.51 -1.79; Fe -3.31 -1.17 -1.79"}, "saddle of the hop": {"energy_over_the_lowest_site_eV": 0.22, "place": "a short bridge", "nearest_neighbours_A": "2 Fe at 2.40", "height_over_the_clean_slab's_outermost_atom_A": 1.93, "most_displaced_atom_of_the_slab": "Fe, by 0.11 Å", "adatom's_Bader_charge_e": 0.66, "adatom's_Hirshfeld_moment_muB_along_the_top_layer's": 0.03, "change_in_the_work_function_eV": -0.21, "adatom's_rough_share_of_the_motion_along_the_path": 0.97, "atoms_around_the_adatom_A": "Al 0.00 0.00 0.00; Fe 1.27 -0.01 -2.03; Fe -1.27 0.02 -2.03; Fe -0.40 -2.27 -1.86; Fe 0.40 2.28 -1.86; Fe 2.07 -2.33 -1.91; Fe -2.07 2.33 -1.91; Fe 2.88 2.32 -1.91; Fe -2.88 -2.32 -1.91; Fe 0.41 -1.18 -3.98; Fe -0.41 1.18 -3.98; Fe 3.72 -0.01 -1.91; Fe -3.72 0.02 -1.91"}}, "clean_surface": {"work_function_eV": {"RPBE": 4.62, "r²SCAN+rVV10": 4.99}, "top_layer's_d_band_centre_from_the_Fermi_level_eV": {"RPBE": {"Fe": -0.7}}, "largest_Hirshfeld_moment_of_an_atom_muB": {"RPBE": 2.73, "r²SCAN+rVV10": 2.88}}, "free_atom": {"moment_muB": {"RPBE": 1.0, "r²SCAN+rVV10": 1.0}}, "notes_on_the_results": {"doubts": ["For the lowest site, the program warned in RPBE that it couldn't confirm the electronic state as the lowest."]}, "run_times": ["r²SCAN+rVV10 relaxation of a bulk metal in the DFT code (1 atoms): 10 s on 8 vCPUs (AMD EPYC).", "r²SCAN+rVV10 relaxation of a clean slab (64 atoms): 313 s on 16 vCPUs (AMD EPYC).", "RPBE relaxation of a bulk metal in the DFT code (1 atoms): 7 s on 8 vCPUs (AMD EPYC).", "RPBE relaxation of a clean slab, 2 runs (64 atoms): 170 to 349 s each on 16 vCPUs (Intel Xeon).", "search for sites and paths on the learned potential PET-OMat-S v1.0.0 (65 atoms): 124 s on 8 vCPUs (AMD EPYC).", "RPBE single points that steer the search in the DFT code, 3 runs (65 atoms): 12 to 17 s each on one H100.", "search for sites and paths on the learned potential PET-OMat-S v1.0.0, corrected to the DFT points so far, 2 runs (65 atoms): 122 to 149 s each on 8 vCPUs (AMD EPYC).", "RPBE points that settle a minimum, and its search for lower states, in the DFT code (65 atoms): 50 s on one H100.", "RPBE points that settle a saddle, and its search for lower states, in the DFT code (65 atoms): 46 s on one H100.", "RPBE single point of a clean slab, with the search for lower states, in the DFT code (64 atoms): 142 s on 16 vCPUs (AMD EPYC).", "RPBE states of a free atom in the DFT code (1 atoms): 41 s on 8 vCPUs (AMD EPYC).", "RPBE single points for the adatom's vibrations in the DFT code, 2 runs (65 atoms): 22 to 23 s each on one H100.", "r²SCAN+rVV10 single point of a clean slab, with the search for lower states, in the DFT code (64 atoms): 958 s on 16 vCPUs (Intel Xeon).", "r²SCAN+rVV10 states of a free atom in the DFT code (1 atoms): 249 s on 8 vCPUs (AMD EPYC).", "r²SCAN+rVV10 points that settle a minimum, and its search for lower states, in the DFT code (65 atoms): 33 s on one H100.", "r²SCAN+rVV10 points that settle a saddle, and its search for lower states, in the DFT code (65 atoms): 62 s on one H100."]}